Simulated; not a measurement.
{"formula": "Na2MnZr2Se6", "space_group": "C2/m", "property": "magnetic ordering temperature, exchange couplings and magnons", "method": {"name": "r²SCAN+rVV10 fit to collinear orders' energies, with a classical Monte Carlo", "program": "The DFT code and UppASD 6.0.2", "known_error": "On insulators in our tests, it came within a quarter of the measured ordering temperature for 8 of 17, and was mostly too high."}, "notes": ["These values belong to the calculated collinear order, which may well not be the real one, and another order would have others.", "The couplings are from the energies of collinear orders, with the relaxed crystal held. 10 runs were made, in cells of up to 22 atoms. The k-meshes have 18 to 24 points.", "The model leaves out anisotropy, which can hold a collinear order against a small gain.", "The Curie–Weiss temperature is much rougher than an ordering temperature, and can have the wrong sign where couplings compete.", "A coupling's neighbours are the number of such pairs that an atom of its first site has, on average.", "With the same couplings, quantum spins S would have mean-field and Curie–Weiss temperatures (S + 1)/S times as large as these classical ones.", "For Cr, Mn, Fe and Ni, r²SCAN's couplings are about 1.2 to 2.2 times too strong (judging by Alaei et al., arXiv:2504.15764). Classical spins order too low, which partly hides that in the temperature.", "The remaining notes are on the crystal's structure and ground state.", "Without a U, the gap in r²SCAN+rVV10 of a compound with moments on an open d shell can be several times too narrow.", "r²SCAN+rVV10 can choose the wrong magnetic order, or give one to a crystal that really has none."], "caution": "Some of these results are doubtful; see the notes after them.", "structure": {"cell": {"a": 6.665, "b": 11.604, "c": 7.262, "beta": 107.76}, "sites": [["Na", "4g", 0, 0.1651, 0], ["Mn", "2c", 0, 0, 0.5], ["Zr", "4h", 0, 0.3331, 0.5], ["Se", "4i", 0.2636, 0, 0.2791], ["Se", "8j", 0.2424, 0.168, 0.7218]], "relaxed_in": "r²SCAN+rVV10", "starting_structure": "a calculated one from the Alexandria database"}, "values": {"neel_temperature_K": null, "mean_field_temperature_K": null, "curie_weiss_temperature_K": -23, "model_keeps_the_order": false, "magnon_bandwidth_meV": null, "mean_spins_with_what_they_induce_μB": {"Mn": 5.0}, "chief_couplings": [{"pair": "Mn–Mn", "distance_Å": 6.67, "neighbours": 2, "spins": "opposed", "J_meV": -1.3}, {"pair": "Mn–Mn", "distance_Å": 6.69, "neighbours": 4, "spins": "half opposed", "J_meV": -0.79}, {"pair": "Mn–Mn", "distance_Å": 7.26, "neighbours": 2, "spins": "parallel", "J_meV": -0.05}, {"pair": "Mn–Mn", "distance_Å": 8.22, "neighbours": 2, "spins": "opposed", "J_meV": 0.63}, {"pair": "Mn–Mn", "distance_Å": 9.1, "neighbours": 4, "spins": "half opposed", "J_meV": -0.33}]}, "ground_state": {"method": "r²SCAN+rVV10", "program": "dft", "energy_above_hull_meV_per_atom": 10, "magnetic_order": "antiferromagnetic"}, "notes_on_the_results": {"notes": ["They are fitted to E = −Σ J e·e over pairs of unit vectors, so a positive J favours parallel spins. There are 5 couplings, out to 9.1 Å, which take in those of longer bonds. They have as many terms as there are energies, so nothing tests the fit. One of the orders lies 1.4 meV per spin below the calculated order.", "All of one atom's couplings add up to: Mn +1.23 meV. In such a sum each counts as positive where it favours this order. In the model, parallel spins lie 3.6 meV per spin above this order, with the structure held.", "Cooled in UppASD, the model ends in a spiral or canted state, 2.0 meV per spin below this order. That gain is 76.4% of the cooled state's energy. In that state the Mn–Mn pairs at 6.69 Å that are parallel in this order have a mean cosine of −0.35, and the Mn–Mn pairs at 8.22 Å that are opposed in this order have a mean cosine of +0.86.", "In a classical Monte Carlo (UppASD) the cooled state orders at 13 K, against 20 K in mean field. Since that state isn't the collinear order that was calculated, neither of its temperatures is given as a value."]}, "run_times": {"this_property": ["r²SCAN+rVV10 single point, 10 runs (22 atoms, spin-polarised): from 6 s (18 k-points) to 31 s (24 k-points) on 16 vCPUs, summing to 3.2 min.", "UppASD, classical Heisenberg Monte Carlo temperature scan with the model's ground state (2 spins and 14 couplings per cell, supercells of some thousands of spins): 29 s on 16 vCPUs (AMD EPYC).", "Together these used 59 vCPU-minutes."]}}